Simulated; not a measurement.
{"formula": "YbMnO3", "space_group": "P6_3cm", "property": "orbital make-up of the electronic states", "method": {"name": "r²SCAN+U (U = 1.7 eV on Mn), with Löwdin's projections of the states", "program": "our DFT code", "known_error": "In our tests on eleven compounds of Cr to Ni, VASP's U, which acts on other orbitals than our DFT code's, gave the d states 1 to 9 points more of the valence edge, in one made the lowest empty state another band's, and moved the d states' centre up by up to 0.4 eV and the anion's p down by up to 0.6 in the five where those were compared, while another choice of orbitals often changes a share by 10 to 60% of itself."}, "notes": ["Our DFT code projects the states on free atoms' orbitals, made orthogonal by Löwdin's method, and our own script averages over energy, so counts and shares are approximate.", "A shell's centre is the mean energy of the middle 80% of its filled states, over all its element's atoms, and its marks are the means around their 10% and 90% points. Its count includes its share of the bonds, so a formally empty shell has one too.", "What a shell has below the lowest energy that is counted, as in the 2s bands of N, O and F, is left out, so its count can be short.", "Energies are from the valence-band top, and states are counted down to −12 eV. A shell may have gaps between its marks, so its centre is a mean and needn't be a level. Weight in a distant band can pull a mark far out, and the centre too.", "The U lowers the filled states of the shell that it acts on and raises the empty ones, so these figures depend on its size.", "The shares of the highest filled and the lowest empty state are means over any states that are degenerate with them. Those within 0.3 eV can differ, since a flatter band nearby can outweigh that state.", "The rest of the states lies in shells that aren't named, such as most elements' outer s, or in no orbital, as between the atoms. Most metals' empty p shells aren't projected on, so their neighbours' counts and shares take in part of that weight.", "The d shell of Yb is wide enough to take in part of the neighbours' states, so its weight in the filled states can be too high.", "These states are calculated without spin–orbit coupling, which would split Yb 4f.", "The remaining notes are on the crystal's structure and ground state.", "r²SCAN binds trivalent Yb too weakly, by about 0.6 eV for each Yb atom beyond its usual error, and divalent YbCl₂ by 0.4, in our tests against measurement. It also puts Yb's filled 4f levels too high, which narrows the gap of a compound of divalent Yb or closes it.", "Beside the open 4f shell of trivalent Ce, Eu or Yb, the gap in r²SCAN+U usually opens at the 4f levels, and was 4 to 8 times too narrow in our tests on five oxides.", "With spin–orbit coupling a gap in r²SCAN+U is usually too narrow, so it needn't be nearer the real one than the gap without.", "r²SCAN+U can choose the wrong magnetic order, or give one to a crystal that really has none."], "caution": "The crystal's structure or ground state is in some doubt; see the notes after the results.", "values": {"filled_shells": {"Yb 5d": {"electrons_per_atom": 1.2, "centre_eV": -3.58, "lower_mark_eV": -5.2, "upper_mark_eV": -1.5}, "Yb 4f": {"electrons_per_atom": 13.0, "centre_eV": -1.43, "lower_mark_eV": -2.5, "upper_mark_eV": -0.4}, "Mn 3d": {"electrons_per_atom": 4.9, "centre_eV": -3.22, "lower_mark_eV": -5.1, "upper_mark_eV": -0.7}, "O 2p": {"electrons_per_atom": 5.0, "centre_eV": -2.91, "lower_mark_eV": -4.9, "upper_mark_eV": -0.9}}, "shares_within_0.3_eV_of_the_valence_band_top_percent": {"Yb 4f": 44, "O 2p": 36, "Mn 3d": 18, "Yb 5d": 1, "the rest": 2}, "shares_within_0.3_eV_of_the_conduction_band_bottom_percent": {"Yb 4f": 90, "O 2p": 7, "Mn 3d": 1, "Yb 5d": 1, "the rest": 1}, "shares_of_the_highest_filled_state_percent": {"O 2p": 49, "Mn 3d": 46, "Yb 4f": 3, "the rest": 3}, "shares_of_the_lowest_empty_state_percent": {"Yb 4f": 91, "O 2p": 4, "Mn 3d": 3, "Yb 5d": 1, "the rest": 1}, "other_spins_edge_below_the_valence_band_top_eV": 0.02, "other_spins_edge_above_the_conduction_band_bottom_eV": 0.51, "top_and_bottom_have_opposite_spins": true}, "structure": {"cell": {"a": 6.062, "c": 11.353}, "sites": [["Yb", "2a", 0, 0, 0], ["Yb", "4b", "1/3", "2/3", 0.0423], ["Mn", "6c", 0.3336, 0, 0.2744], ["O", "2a", 0, 0, 0.2989], ["O", "4b", "1/3", "2/3", 0.2543], ["O", "6c", 0.3066, 0, 0.1097], ["O", "6c", 0.3596, 0, 0.439]], "relaxed_in": "r²SCAN+U (U = 1.7 eV on Mn)", "starting_structure": "a measured one from the Crystallography Open Database"}, "ground_state": {"method": "r²SCAN+U", "program": "our DFT code", "energy_above_hull_meV_per_atom": 0, "magnetic_order": "ferrimagnetic", "kind_of_order_is_decided_in_this_method": false}, "notes_on_the_results": {"notes": ["The remaining notes are on the crystal's structure and ground state.", "The magnetic order is undecided, since the lowest states are too close to rank with confidence.", "The electrons with a U may settle in several states, and this is the lowest that a search found in this cell.", "The ground state's band edges weren't searched for again with spin–orbit coupling, so its gap with that may be too wide."]}, "run_times": {"this_property": ["Our DFT code, r²SCAN+U single point with density of states (30 atoms, 108 k-points, 605-point k-mesh for the density of states, spin-polarised): 13 min on 16 vCPUs (Intel Xeon)."]}}